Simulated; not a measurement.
{"formula": "Ba2YTaO6", "space_group": "I4/m", "property": "point defect", "of": {"defect": "Ta vacancy"}, "method": {"name": "HSE06 supercell at one k-point, with the atoms held where r²SCAN left them after a search in PBEsol, and corrected for its size", "program": "VASP 6.6.1, with our DFT code for the band gap and the permittivities, and pydefect 0.10.1 for the correction"}, "notes": ["Charges from +3 to −5 were calculated, in a supercell of 60 atoms whose images lie 10.3 Å apart. There, at one mean-value k-point, away from Γ, VASP relaxed 71 defect structures with PBEsol, and then, with r²SCAN, the best at each charge that the defect held. A relaxation stops, often at its first step in the second functional, once it is predicted to gain under 4 meV more in the first or 8 meV in the second, and that gain is counted. One that runs out of steps may have up to 50 meV left. The size correction (after Kumagai and Oba) uses a static permittivity of 34 to 36 by axis.", "Only the nearest neighbours are listed, so longer bonds may be left out.", "In such a compound of Ta, HSE06's gap may be too wide as well as too narrow, and the levels' depths err with it.", "The remaining notes are on the crystal's structure and ground state.", "In a wide-gap oxide of Ti, V, Nb, Ta, Mo or W, the gap in r²SCAN is typically 0 to 15% below the measured edge of absorption, by our tests."], "caution": "Some of these results are doubtful; see the notes after them.", "values": {"host_band_gap_eV": 5.06, "stable_charges": [3, -1, -5], "transition_levels": [{"charges": "+3/-1", "above_valence_band_eV": 1.75, "below_conduction_band_eV": 3.31}, {"charges": "-1/-5", "above_valence_band_eV": null, "below_conduction_band_eV": null}]}, "structure": {"cell": {"a": 5.965, "c": 8.48}, "sites": [["Ba", "4d", 0, 0.5, 0.25], ["Y", "2a", 0, 0, 0], ["Ta", "2b", 0, 0, 0.5], ["O", "4e", 0, 0, 0.2645], ["O", "8h", 0.2394, 0.29, 0]], "relaxed_in": "r²SCAN", "starting_structure": "a calculated one from the Materials Project"}, "ground_state": {"method": "r²SCAN", "program": "our DFT code", "energy_above_hull_meV_per_atom": 0, "magnetic_order": "none"}, "notes_on_the_results": {"notes": ["VASP then ran HSE06 on ten of the defect's structures and on the perfect cell, with the atoms held. Those are the states that were stable in r²SCAN or might become so, and the hybrid hasn't tested any other charge. The valence-band top is the perfect cell's highest level, moved by r²SCAN's step from its k-point to the true top, and the gap of 5.1 eV is HSE06's by our DFT code. These values leave out spin–orbit coupling, which narrows the ground state's gap by 0.07 eV.", "A hybrid can put a charge's structures and spins in another order than r²SCAN does, and tends to favour bonds between anions. So any other one that r²SCAN had relaxed was to be repeated too, if by r²SCAN's differences of energy it would come within 0.2 eV of being stable in HSE06, or within 0.8 eV where it has more such bonds than r²SCAN's choice. That added one run, at a charge of −1. For the charge of −1, another structure lies 0.02 eV below the first one that HSE06 ran, and takes its place. r²SCAN had put it about as low as its own choice.", "As the Fermi level rises through the gap, the defect's charge goes from +3 to −1, then −5. (+3/−1) lies 1.75 eV above the valence-band top and 3.31 eV below the conduction-band bottom. It takes more than one electron at once (negative U), and there the charge +2 lies 0.32 eV higher, +1 lies 0.12 eV higher and 0 lies 0.54 eV higher.", "At a charge of −5, its 6 nearest O (at first 2.00 Å away) move about 0.25 Å outwards. At a charge of −1, one O atom nearby moves 1.7 Å, and then has 2 O at 1.47 Å. At a charge of +3, one O atom nearby moves 1.6 Å, and then has 2 O at 1.46 Å, while one other O atom moves 1.6 Å, and 6 atoms have between them formed 4 O–O bonds of 1.46 Å.", "At a charge of −2, HSE06 leaves a force of 2.1 eV/Å, net of any in the perfect cell, on an atom of a localised state that misses being stable by 0.36 eV, so that state might gain up to some tenths of an eV by relaxing.", "At a charge of 0, −1 and −3 at least one starting structure didn't settle, or rearranged the whole cell, and is left out. At a charge of −3 or above, the vacancy's holes can bond the anions around it in many ways. So further starting structures brought those anions together, or moved one towards the empty site. The most promising new structures, if any, were also relaxed in r²SCAN, and count where it finds them clearly lower. A still lower one isn't ruled out. At a charge of −5 the correction for the cell's size is 3.1 eV. It takes the charge as a point, and hasn't been tested here at so high a charge, so what rests on that state is less sure than usual.", "Separate calculations, on this crystal or similar ones, suggest that, at a charge of −2, −3, −4 or −5, the vacancy may have a lower structure than this search found, in which an atom of another element has left its own site for the empty one. So the values that this is estimated to change most aren't given, and others may be off by some tenths of an eV. The other values and notes are for the structures that were found, which may persist behind a barrier that wasn't calculated."], "on_the_method": {"known_error": "This sort of defect wasn't checked systematically, but donors' levels deeper than 0.1 eV were 0.3 eV from measured ones on average, and anion vacancies' 0.5 eV."}}, "run_times": {"this_property": ["Our DFT code, HSE06 single point with band energies (10 atoms, 4×4×4 k-mesh, bands at 2 k-points): 33 s on 16 vCPUs (Intel Xeon).", "Our DFT code, r²SCAN single point with band energies (10 atoms, 5×5×5 k-mesh, bands at 4 k-points): 14 s on 4 vCPUs (Intel Xeon).", "Our DFT code, r²SCAN DFPT Γ-point phonons, permittivity and Born charges with their ground state (10 atoms, 4×4×4 k-mesh, further k-points of its own for the field's response): 20 s on 16 vCPUs (AMD EPYC).", "pydefect, finite-size charge corrections, 99 runs: 1 to 4 s each on 4 vCPUs, summing to 3.8 min.", "Its runs, timed or not, include those on the perfect crystal, and the semilocal search for the defect's structures."]}}